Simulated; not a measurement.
{"formula": "AgGaGeSe4", "space_group": "I-4", "property": "surface energy and band edges", "of": {"face": "(1 0 0)", "termination": "half a plane of Se, with half a plane of Se at 0.18 Å and AgGaGe at 1.56 Å beneath it as cut"}, "method": {"name": "r²SCAN+rVV10 on a slab, with HSE06 for the band edges that are marked so", "program": "dft", "known_error": "In our tests on ten faces, ionisation energies were on average 0.4 eV off in HSE06 and 0.8 in r²SCAN, and up to 1.1 and 1.7 too low (MgO), and seven faces' affinities 0.3 and 0.4 eV off on average, and up to 0.9 and 1.2; the surface energy is untested."}, "notes": ["The band edges are the crystal's own, and leave out the face's states in the gap.", "The cut isn't flat, but goes round some atoms.", "The cut breaks 3.3 Ag–Se (2.63 Å) and 3.3 Ga–Se (2.41 Å) bonds per nm², for the two new faces together.", "The slab is bare and stoichiometric. A learned potential (PET-OMat) chose its cut and starting positions, from which r²SCAN+rVV10 relaxed it, with its middle held. A reconstruction may have been missed.", "The remaining notes are on the crystal's structure and ground state.", "r²SCAN+rVV10 puts Cu's and Ag's filled d levels too high, so such a compound's gap is typically 0.6 to 1.1 eV too narrow, and can close."], "caution": "The crystal's structure or ground state is in some doubt; see the notes after the results.", "values": {"surface_energy_J_per_m2": 0.55, "ionisation_energy_eV": 6.42, "electron_affinity_eV": 4.77, "ionisation_energy_hse06_eV": 6.83, "electron_affinity_hse06_eV": 4.54, "gap_at_face_eV": 1.21, "filled_surface_states_above_valence_top_eV": 0.43, "tensile_surface_stress_averaged_over_directions_N_per_m": -0.1, "outer_atoms_move_out_from_slab_middle_A": {"Se": 0.17}}, "structure": {"cell": {"a": 5.887, "c": 10.25}, "sites": [["Ag", "2a", 0, 0, 0], ["Ga", "2b", 0, 0, 0.5], ["Ge", "2c", 0, 0.5, 0.25], ["Se", "8g", 0.2343, 0.2349, 0.3615]], "relaxed_in": "r²SCAN+rVV10", "starting_structure": "a calculated one from the Alexandria database", "slab": {"atoms": 42, "thickness_A": 17.7, "surface_cell": {"a": 5.89, "b": 10.25, "gamma": 90.0}}}, "ground_state": {"method": "r²SCAN+rVV10", "program": "dft", "energy_above_hull_meV_per_atom": 8, "magnetic_order": "none"}, "notes_on_the_results": {"notes": ["The remaining notes are on the crystal's structure and ground state.", "The crystal lies 8 meV per atom above another structure of this formula, one from our own calculations in space group I-4 too but with its atoms arranged differently."]}, "run_times": {"this_property": ["The learned potential PET-OMat, first guess at the structure, which DFT may not use (7 atoms): 8 s on 4 vCPUs (AMD EPYC).", "The learned potential PET-OMat, screening and relaxations of candidate slabs, 4 runs (at most 128 atoms): from 49 s (1 face) to 4.3 min (13 faces) on 16 vCPUs, summing to 7.6 min.", "r²SCAN+rVV10 relaxation in a fixed cell, 10 runs (cell with vacuum): from 19 s (21 atoms, 9 k-points, 6 steps) to 4.6 min (84 atoms, 8 k-points, 8 steps) on 16 vCPUs, summing to 12 min.", "r²SCAN+rVV10 single point, 32 runs: from 11 s (14 atoms, 48 k-points) to 8.0 min (84 atoms, 45 k-points, cell with vacuum) on 16 vCPUs (AMD EPYC), summing to 37 min.", "r²SCAN+rVV10 single point, 7 runs: from 12 s (7 atoms, 96 k-points) to 35 s (28 atoms, 6 k-points, cell with vacuum) on 4 vCPUs (AMD EPYC), summing to 2.2 min.", "r²SCAN+rVV10 single point with band energies, 5 runs (cell with vacuum): from 47 s (28 atoms, 16 k-points, bands at 38 k-points) to 4.3 min (84 atoms, 15 k-points, bands at 17 k-points) on 16 vCPUs (AMD EPYC), summing to 9.8 min.", "r²SCAN+rVV10 single point with band energies (7 atoms, 4×4×4 k-mesh, bands at 1 k-point): 7 s on 4 vCPUs (AMD EPYC).", "HSE06 single point with band energies (7 atoms, 4×4×4 k-mesh, bands at 2 k-points): 32 s on 16 vCPUs (AMD EPYC).", "HSE06 single point, 5 runs (cell with vacuum): from 42 s (28 atoms, 4 k-points) to 11 min (56 atoms, 6 k-points) on 16 vCPUs (AMD EPYC), summing to 18 min.", "Together these used 23 vCPU-hours.", "These runs were for 7 cuts of its faces together."]}}